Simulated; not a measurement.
{"formula": "CdRh2O4", "space_group": "Fd-3m", "property": "spin–orbit splittings at the band edges", "method": {"name": "r²SCAN with spin–orbit coupling", "program": "dft", "known_error": "In our tests on 11 semiconductors with no atom heavier than tellurium, r²SCAN's split-off energies were typically 5% under the measured ones (in Carrier and Wei, arXiv:cond-mat/0403409), while its gaps are usually too narrow, and its spin splittings have had only one test against measurement (Sakano et al., arXiv:1205.3005)."}, "notes": ["The bands, and so the gap, were made self-consistent with spin–orbit coupling, with no atom moved.", "The crystal has an inversion, which with time reversal keeps every level twofold, so no band's spins are split.", "Coordinates of k are in the reciprocal axes of the conventional cell.", "The remaining notes are on the crystal's structure and ground state.", "The gap of an oxide of Zn, Cd, In or tetravalent Sn in r²SCAN is often half the real one."], "values": {"r²SCAN_gap_without_the_coupling_eV": 1.26, "r²SCAN_gap_with_the_coupling_eV": 1.26, "valence_top_at": "near k = (0.96, 0, 0)", "conduction_bottom_at": "near k = (0.9, 0, 0)", "valence_spin_splitting_meV": 0, "valence_spin_splitting_coefficient_α_eV_Å": 0, "conduction_spin_splitting_meV": 0, "conduction_spin_splitting_coefficient_α_eV_Å": 0}, "structure": {"origin_choice": 2, "cell": {"a": 8.795}, "sites": [["Cd", "8a", 0.125, 0.125, 0.125], ["Rh", "16d", 0.5, 0.5, 0.5], ["O", "32e", 0.2679, 0.2679, 0.2679]], "relaxed_in": "r²SCAN", "starting_structure": "a measured one from the Crystallography Open Database"}, "ground_state": {"method": "r²SCAN", "program": "dft", "energy_above_hull_meV_per_atom": 0, "magnetic_order": "none"}, "notes_on_the_results": {"notes": ["Without the coupling, neither edge is a threefold level that lies clear of the other bands, so no split-off energy is given."]}, "run_times": {"this_property": ["r²SCAN+SOC single point with band energies (14 atoms, 4×4×4 k-mesh, with a search for the band edges over many further k-points): 8 s on 16 vCPUs (AMD EPYC)."]}}